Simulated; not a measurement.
{"formula": "C10H4Cl4N2O2", "space_group": "C2/c", "property": "refractive index and optical absorption", "method": {"name": "r²SCAN+rVV10 by independent particles, moved to HSE06's gap, without excitons, local fields, phonons or spin–orbit coupling", "program": "dft", "known_error": "In our tests on three crystals of molecules or rare-gas atoms the refractive index was 6 to 9% too high, partly because their relaxed cells are denser than the measured ones."}, "notes": ["Local fields, which are strong in a molecule or a molecular ion, would lower the index most along its bonds, and can halve the birefringence, though they hardly changed a carbonate's.", "The onsets rest on HSE06's gap, which is too narrow in such crystals, and leave out excitons, which lower a real edge and so take back much of that error, or reverse it. In our two tests, that gap lay 0.3 and 0.4 eV above the measured edge of absorption.", "The remaining notes are on the crystal's structure and ground state.", "In a crystal of molecules, the gap in r²SCAN+rVV10 was typically 35 to 45% narrower than by G₀W₀ in our tests."], "values": {"refractive_index_at_long_wavelengths": 1.86, "electronic_permittivity": 3.44, "refractive_index_at_589_nm": 1.93, "refractive_index_at_589_nm_by_polarisation": {"along b": 1.77, "at 7° from c": 1.93, "nearly perpendicular to the bc plane": 2.08}, "birefringence_at_long_wavelengths": 0.251, "birefringence_at_589_nm": 0.302, "abbe_number": 14, "onset_of_direct_absorption_at_1_per_μm_eV": 3.7, "onset_above_band_gap_eV": 0.1, "onset_of_direct_absorption_at_10_per_μm_eV": 3.73, "direct_absorption_at_589_nm_per_μm": 0, "efficiency_of_an_ideal_solar_cell_0.5_μm_thick_by_direct_absorption_percent": 0.5}, "structure": {"cell": {"a": 17.61, "b": 4.193, "c": 17.378, "beta": 116.38}, "sites": [["C", "8f", 0.0204, 0.1521, 0.4356], ["C", "8f", 0.0562, 0.1872, 0.0614], ["C", "8f", 0.0777, 0.0431, 0.0005], ["C", "8f", 0.1826, 0.3224, 0.0838], ["C", "8f", 0.2358, 0.0122, 0.8714], ["H", "8f", 0.2037, 0.0078, 0.9123], ["H", "8f", 0.2435, 0.2258, 0.3511], ["O", "8f", 0.1236, 0.3666, 0.1141], ["N", "8f", 0.159, 0.1348, 0.0179], ["Cl", "8f", 0.0429, 0.3282, 0.3596], ["Cl", "8f", 0.1683, 0.2233, 0.7741]], "relaxed_in": "r²SCAN+rVV10", "starting_structure": "a measured one from the Crystallography Open Database"}, "ground_state": {"method": "r²SCAN+rVV10", "program": "dft", "energy_above_hull_meV_per_atom": 247, "magnetic_order": "none"}, "notes_on_the_results": {"notes": ["Every transition is moved up by 0.73 eV, which makes the least direct gap 3.70 eV, as in HSE06. The band gap in HSE06 is 3.60 eV, and without phonons nothing is absorbed between the two.", "The transition across r²SCAN+rVV10's least direct gap, at Γ, is weak: its Kane energy 2|p|²/m is 0.97 eV, as a mean over polarisations. The first transition at that point whose mean Kane energy is 1 eV or more lies 0.81 eV higher. But absorption is strong just above that gap, so the transition across the least direct gap doesn't describe the edge.", "Some polarisation reaches 1 per μm at 3.70 eV, and at 3.88 eV all of them do, a spread of 0.17 eV. The first polarisation lies nearly perpendicular to the ab plane and the last at 11° from a, 87° apart.", "Up to 11 eV, the mean ε₂, smoothed by 0.1 eV, has 6 peaks, of which the lowest in energy and the most prominent are 3.9 at 3.9 eV, 7.6 at 4.4 eV, 1.8 at 6.7 eV and 2.5 at 8.0 eV."]}, "run_times": {"this_property": ["HSE06 single point with band energies (44 atoms, 24 k-points, bands at 4 k-points): 63 s on 32 vCPUs (Intel Xeon).", "r²SCAN+rVV10 single point with independent-particle optics (44 atoms, 40 k-points, 20-point k-mesh for the optics, 220 bands, k·p interpolation between the k-points): 33 s on 16 vCPUs (AMD EPYC).", "r²SCAN+rVV10 single point with independent-particle optics (44 atoms, 40 k-points, 1 k-point for the optics, 67 empty bands): 28 s on 16 vCPUs (AMD EPYC).", "Together these used 50 vCPU-minutes."]}}